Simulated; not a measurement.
{"formula": "BaPb5S6", "space_group": "C2/m", "property": "refractive index and optical absorption", "method": {"name": "r²SCAN with spin–orbit coupling, by independent particles, with the shift that would give HSE06's gap without the coupling, and without excitons, local fields or phonons", "program": "dft", "known_error": "In our tests it missed 15 measured gaps of compounds of Tl, Pb or Bi by 0.4 eV on average, mostly too low, and eight refractive indices were 4% too high."}, "notes": ["Each transition is smeared by 0.1 eV, which limits how well an onset is placed.", "The remaining notes are on the crystal's structure and ground state.", "Without spin–orbit coupling, the gap in r²SCAN+rVV10 of a compound of Pb, Bi or Po can be far wider than the real one, as it is in PbTe and Bi₂Te₃.", "With spin–orbit coupling a gap in r²SCAN+rVV10 is usually too narrow, so it needn't be nearer the real one than the gap without."], "structure": {"cell": {"a": 7.395, "b": 12.752, "c": 7.359, "beta": 109.4}, "sites": [["Ba", "2a", 0, 0, 0], ["Pb", "2d", 0, 0.5, 0.5], ["Pb", "4g", 0, 0.3356, 0], ["Pb", "4h", 0, 0.1687, 0.5], ["S", "4i", 0.2624, 0, 0.7511], ["S", "8j", 0.242, 0.3285, 0.7433]], "relaxed_in": "r²SCAN+rVV10", "starting_structure": "a calculated one from the Alexandria database"}, "values": {"refractive_index_at_long_wavelengths": 3.5, "electronic_permittivity": 12.3, "refractive_index_at_589_nm": 4.25, "refractive_index_at_589_nm_by_polarisation": {"at 49° from a": 4.14, "at 30° from c": 4.25, "along b": 4.36}, "birefringence_at_long_wavelengths": 0.046, "birefringence_at_589_nm": 0.217, "abbe_number": null, "onset_of_direct_absorption_at_1_per_μm_eV": 1.28, "onset_above_band_gap_eV": 0.2, "onset_of_direct_absorption_at_10_per_μm_eV": 1.75, "direct_absorption_at_589_nm_per_μm": 20, "efficiency_of_an_ideal_solar_cell_0.5_μm_thick_by_direct_absorption_percent": 27.5}, "ground_state": {"method": "r²SCAN+rVV10", "program": "dft", "energy_above_hull_meV_per_atom": 6, "magnetic_order": "none"}, "notes_on_the_results": {"notes": ["Every transition is moved up by 0.23 eV, which without the coupling would make the least direct gap 1.56 eV, as in HSE06. The coupling narrows r²SCAN's least direct gap by 0.48 eV, to 0.85 eV, which the shift makes 1.08 eV. It narrows r²SCAN's band gap by 0.48 eV, and the same change turns the 1.56 eV in HSE06 into 1.08 eV.", "The polarisations' onsets lie close together: their spread, from where one reaches 1 per μm to where all do, is 0.01 eV.", "Up to 8 eV, the mean ε₂, smoothed by 0.1 eV, has a peak of 20 at 3.4 eV.", "Light of 589 nm lies above the direct gap, so the index there is the real part of a complex one, which we haven't tested and which can change fast with the wavelength. The mean index doesn't rise from 656 nm to 486, where it is 4.15 and 4.04, so it has no Abbe number.", "Sunlight (AM1.5G) offers 44.6 mA/cm² above the band gap of 1.08 eV, of which a film 500 nm thick on a mirror, with no reflection at its front, absorbs 38.1. With only the radiative loss of a perfect absorber with that gap, a film's efficiency would be 27.5%.", "Without the coupling, by the same functional and shift, absorption would reach 1 per μm at 1.78 eV, which is 0.22 eV above its band gap of 1.56 eV; the spread between polarisations would be 0.13 eV; at 589 nm the absorption would be 4.9 per μm and the index 4.01; a film's efficiency would be 24.4%."]}, "run_times": {"this_property": ["r²SCAN single point, 2 runs (12 atoms): 15 s (3×3×3 k-mesh) and 27 s (5×5×5 k-mesh) on 4 vCPUs (Intel Xeon).", "r²SCAN single point with band energies (12 atoms, 3×3×3 k-mesh, bands at 76 k-points): 10 s on 16 vCPUs (Intel Xeon).", "r²SCAN single point with band energies (12 atoms, 3×3×3 k-mesh, bands at 5 k-points): 13 s on 4 vCPUs (Intel Xeon).", "HSE06 single point with band energies (12 atoms, 60 k-points, bands at 4 k-points): 40 s on 16 vCPUs (Intel Xeon).", "r²SCAN+SOC single point with band energies (12 atoms, 3×3×3 k-mesh, with a search for the band edges over many further k-points): 8 s on 16 vCPUs (AMD EPYC).", "r²SCAN+SOC single point with independent-particle optics (12 atoms, 5×5×5 k-mesh, 10×10×10 k-mesh for the optics, 244 bands): 17 min on 16 vCPUs (Intel Xeon).", "r²SCAN single point with independent-particle optics (12 atoms, 5×5×5 k-mesh, 10×10×10 k-mesh for the optics, 122 bands): 2.0 min on 16 vCPUs (Intel Xeon).", "r²SCAN single point with independent-particle optics (12 atoms, 60 k-points, 30-point k-mesh for the optics, 122 bands, k·p interpolation between the k-points): 3.1 min on 4 vCPUs (Intel Xeon).", "Together these used 5.5 vCPU-hours."]}}